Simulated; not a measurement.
{"formula": "TiBr4", "space_group": "Pa-3", "property": "relaxed structure and ground state", "method": {"name": "MS2", "program": "VASP 6.6.1", "in_general": "The crystal is relaxed with density functional theory in VASP, a plane-wave PAW code, using MS2, a meta-GGA functional, with spin. DFT starts from a learned potential's guess (PET-MAD or PET-OMat) where that lies near the starting structure, and from the starting structure too where the guess goes far. A few collinear magnetic orders are tried wherever a moment survives, and the relaxation keeps the starting symmetry unless such an order lowers it. All this is at 0 K, for perfectly ordered crystals, without zero-point energy, spin–orbit coupling, a Hubbard U or long-range dispersion forces. VASP gives the energies, forces and stresses, and our own optimiser moves the atoms and the cell, with the stress corrected for the finite cutoff. In our tests, runs on one structure settled in states up to 0.17 eV per atom apart, and volumes were up to 8% too small."}, "structure": {"cell": {"a": 11.713}, "sites": [["Ti", "8c", 0.131, 0.131, 0.131], ["Br", "8c", 0.2454, 0.2454, 0.2454], ["Br", "24d", 0.0131, 0.2452, 0.0197]], "relaxed_in": "MS2", "starting_structure": "a measured one from the Crystallography Open Database", "before_relaxation": {"space_group": "Pa-3", "cell": {"a": 11.258}, "sites": [["Ti", "8c", 0.1311, 0.1311, 0.1311], ["Br", "8c", 0.248, 0.248, 0.248], ["Br", "24d", 0.0094, 0.2482, 0.0165]]}}, "values": {"volume_Å3_per_atom": 40.17, "density_g_per_cm3": 3.04, "formation_energy_eV_per_atom": -1.234, "band_gap_eV": 3.16, "least_direct_gap_eV": 3.16, "magnetic_order": "none"}, "measured": ["Measured at an unlisted temperature: a = 11.258 Å (Zhurnal Neorganicheskoi Khimii 35, 882, 1990; COD 1535632). The relaxed volume is 12.6% larger. In the measured cell, the relaxed fractional coordinates put every atom within 0.07 Å of its measured place."], "notes_on_the_results": {"notes": ["Relaxed TiBr₄: space group Pa-3, 40 atoms in the primitive cell, 40.17 Å³ per atom, 3.04 g/cm³", "Neighbours: Ti has 4 Br at 2.32 Å [TiBr₄ tetrahedron]. Br1 has 1 Ti at 2.32 Å. Br2 has 1 Ti at 2.32 Å.", "The strongest bonds, judged by their lengths, form separate TiBr₄ groups, and the shortest contact between those is Br–Br at 4.17 Å.", "Formation energy: −1.234 eV per atom, from hcp Ti (space group P6_3/mmc) and solid Br₂ (space group Cmce).", "Magnetism: no moments survive from a start with parallel spins.", "Band gap (MS2): 3.16 eV, direct, at Γ."]}, "run_times": {"this_calculation": ["The learned potential PET-MAD, first guess at the structure, which DFT may not use (40 atoms): 17 s on 4 vCPUs (AMD EPYC).", "VASP, MS2 single point (40 atoms, 4 k-points, spin-polarised, light settings): 30 min on 4 vCPUs (AMD EPYC).", "The learned potential PET-OMat, finite-difference Hessian to precondition DFT's relaxation, 2 runs (40 atoms): 10 s each on 4 vCPUs.", "VASP, MS2 relaxation, 2 runs (40 atoms): 22 min (4 k-points, 5 steps) and 24 min (3×3×3 k-mesh, 3 steps) on 16 vCPUs (AMD EPYC).", "VASP, MS2 single point with band energies (40 atoms, 2×2×2 k-mesh, bands at 8 k-points): 24 min on 16 vCPUs (AMD EPYC).", "Together these used 21 vCPU-hours."]}}